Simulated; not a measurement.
{"formula": "BiB3O6", "space_group": "C2", "property": "effective masses", "method": {"name": "r²SCAN without spin–orbit coupling or phonons, as the bare bands' conductivity masses, averaged over each edge's carriers at 300 K", "program": "The DFT code and BoltzTraP2 26.3.1", "known_error": "Without spin–orbit coupling, masses in compounds of Tl, Pb, Bi, Po or At can be far off, and in our tests on two lead chalcogenides were about four times the measured ones or more."}, "notes": ["A carrier's mass is the harmonic mean over directions.", "The distance to the next band is the least at one k-point, among the states within 0.1 eV of the edge.", "Spin–orbit coupling on its heavy atoms can change the masses markedly.", "Coordinates of k are in the reciprocal axes of the conventional cell.", "The remaining notes are on the crystal's structure and ground state.", "A real form can lie above another if it is made at high pressure or temperature. DFT can also misrank two forms, as r²SCAN puts rutile above anatase, and hcp Co above bcc.", "With spin–orbit coupling a gap in r²SCAN is usually too narrow, so it needn't be nearer the real one than the gap without."], "values": {"electron_mass_mₑ": 0.88, "electron_masses_by_direction_mₑ": {"normal to the ab plane": 0.61, "along a": 1.1, "along b": 1.2}, "electron_density_of_states_mass_mₑ": 0.88, "effective_density_of_conduction_states_at_300_K_per_cm3": 2.1e+19, "conduction_bottom_at": "zone-boundary point k = (0, 0, 0.5)", "distance_to_the_next_conduction_band_eV": 1.67, "hole_mass_mₑ": 2.4, "hole_masses_by_direction_mₑ": {"at 3° from a": 1.4, "along b": 2.0, "at 3° from the normal to the ab plane": 23}, "hole_density_of_states_mass_mₑ": 3.9, "effective_density_of_valence_states_at_300_K_per_cm3": 1.9e+20, "valence_top_at": "zone-boundary point k = (1, 0, −0.5)", "distance_to_the_next_valence_band_eV": 0.35}, "structure": {"cell": {"a": 7.089, "b": 5.08, "c": 6.546, "beta": 105.25}, "sites": [["Bi", "2a", 0, 0, 0], ["B", "2b", 0, 0.7147, 0.5], ["B", "4c", 0.2485, 0.5587, 0.3051], ["O", "4c", 0.0928, 0.8896, 0.6829], ["O", "4c", 0.1478, 0.549, 0.452], ["O", "4c", 0.2084, 0.7035, 0.1227]], "relaxed_in": "r²SCAN", "starting_structure": "a calculated one from the Materials Project"}, "ground_state": {"method": "r²SCAN", "program": "dft", "energy_above_hull_meV_per_atom": 12, "magnetic_order": "none"}, "notes_on_the_results": {"notes": ["The remaining notes are on the crystal's structure and ground state.", "The crystal's relaxation began in space group P1 with 10 atoms in the primitive cell, and ended within 0.03 Å of the higher symmetry of space group C2.", "The crystal lies 12 meV per atom above another structure of this formula, one from the Materials Project in space group Pca2_1.", "Without spin–orbit coupling, a wide gap in r²SCAN of an oxide of Bi is typically within about 10% of the measured edge of absorption."]}, "run_times": {"this_property": ["r²SCAN single point with band energies, 5 runs (10 atoms, 90 k-points): from 6 s (bands at 320 k-points) to 12 s (bands at 303 k-points) on 16 vCPUs, summing to 47 s.", "r²SCAN single point with band energies (10 atoms, 90 k-points, bands at 1 k-point): 5 s on 4 vCPUs (AMD EPYC).", "BoltzTraP2, band interpolation and Boltzmann transport (10 atoms, 3 bands, 773 irreducible k-points): 17 s on 4 vCPUs (AMD EPYC).", "Together these used 14 vCPU-minutes."]}}